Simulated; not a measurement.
{"material": "amorphous SiO₂/largely crystalline HfO₂ with an oxide layer of 75% Ti and 25% Ho", "family": "dipole layers between amorphous silica and largely crystalline hafnia", "design": {"dopant": "Ho", "codopant": "Ti", "share": 75}, "added_cations_1e14_per_cm2": {"Ho": 1.81, "Ti": 5.44}, "method": "Learned potentials made this structure. NEP89 quenched the two films, and PET-MAD relaxed them, and then, with every mass set to 25 u, melted the middle of the stack at 5000 K, held it at 3200 K for 4.5 ps, cooled it to 1400 K in 9 ps and then to 100 K, and relaxed it. r²SCAN in our DFT code at 500 eV (PAW, Γ point, dipole correction) then relaxed it for up to 12 steps, towards 0.12 eV/Å. Atoms tagged 0 stayed where the potentials put them, and those tagged 2 moved as one body. The undoped stacks' and crystalline oxides' values were calculated beforehand in our DFT code, with the same PAW files. A threshold shift is the vacuum step of a blank, which is the same stack with a layer of HfO₂, less this stack's. The learned potential is poor for open 4f shells, so it melted Y in place of Ho, and only the DFT relaxation tells the two apart. There Ho is trivalent, with its 4f electrons held in the core, so their levels are left out of the gap.", "check_against_measurements": "This method missed its check: for six elements, differences between mean shifts were 0.32 V off, where 0.25 was allowed and predicting no change gives 0.44. That supports a large change's direction, and not its size. The other quantities are unchecked. No measured shift was compared for Ho. Measured with Ti alone, in other stacks: about +0.25 V for 1 nm of its oxide (Maeng et al., Applied Physics Letters 96, 082905, 2010).", "limits": "There is no silicon channel, gate metal or fixed charge, and the layer was put at the interface by hand. The potentials have no explicit long-range electrostatics. PET-MAD's energies favour large dipoles more than r²SCAN's do, so it probably exaggerates differences between layers. The slab's free faces can set its gap. The melt's height is fixed by an assumed volume for each oxide, which the added thickness mostly repeats.", "note": "This is one small glass. Its step scatters from glass to glass by 0.6 to 1.2 V, depending on the layer, so only the mean of many is a prediction. A state's shares are as our DFT code divides it among the atoms, and another division would give other shares.", "caution": "Some of these results are doubtful; see the notes after them.", "zero_of_the_shifts": "The blank only adds HfO₂ to HfO₂, which should shift nothing, yet its vacuum step lies 0.26 ± 0.05 V from that of the stack with no layer, for an unknown cause. So the zero of these shifts is unsure by about that much, and those from the blank were mostly more negative than the measured ones. This layer's mean shift is negative from the blank and positive from the stack with no layer, so the calculation doesn't show which way it moves a threshold.", "threshold_shift_of_all_cells_V": {"mean": -0.212, "standard_error": 0.063, "cells": 127, "mean_from_the_stack_with_no_layer": 0.057}, "r2SCAN": {"vacuum_step_hafnia_less_silica_eV": -1.269, "slab_gap_eV": 2.923, "highest_filled_state_shares": {"O": 0.95, "Si": 0.0, "Hf": 0.05, "Ti": 0.0, "Ho": 0.0}, "lowest_empty_state_shares": {"O": 0.21, "Si": 0.01, "Hf": 0.02, "Ti": 0.77, "Ho": 0.0}, "threshold_shift_V": -0.433, "largest_force_left_eV_per_angstrom": 0.105, "dopants": {"Ho": {"effective_coordination_number": 6.5, "oxygen_bond_angstrom": 2.346, "share_of_its_oxygens_on_Si": 0.46, "share_of_its_oxygens_on_Hf": 0.54}, "Ti": {"effective_coordination_number": 4.15, "oxygen_bond_angstrom": 1.851, "share_of_its_oxygens_on_Si": 0.42, "share_of_its_oxygens_on_Hf": 0.58}}, "Si_O_Si_bridges": 41, "oxygens_on_one_Si": 14, "O_O_bonds": 0}, "structure_from_the_learned_potentials": {"cell_angstrom": [10.5, 10.5, 29.0], "elements": "O O O O O Si Si Si Si O Si Si O O O O O O O O Si Si O O Si Si O O O O Si O O Si Si O O Si O O Si Si Si Si O Si O O O O O O Si Si O O O Si O O O O O Si O O O O O Si O O Hf O Hf Hf Hf Hf O O O O O O O O O O O Hf O O O O O O O O O O O O O O Hf Hf Hf O O O O O Hf Hf Hf O O O O O Hf Hf Hf Hf Hf Hf O Hf O Hf Hf O O O O O Hf Hf O O Hf O O O Ti O Ti O O O Ti Ti O Ti O O O Ho O O Ti O O O O Ho O", "tags": "01101001111001001110010101100011110000111111101110000111000000000011100122111121112121122122212112121221121221212121121212212222112211112122211211111111111111111111111", "positions_angstrom": [[1.5, 6.109, 8.706], [9.191, 0.168, 9.835], [0.097, 0.669, 12.152], [9.453, 1.032, 5.379], [8.821, 8.595, 12.155], [4.208, 8.184, 6.384], [9.647, 2.476, 6.174], [10.16, 6.739, 14.635], [10.263, 7.795, 11.828], [3.624, 9.529, 10.794], [7.195, 4.349, 9.667], [3.072, 6.487, 8.572], [7.533, 4.379, 8.075], [9.968, 2.442, 10.232], [8.498, 3.562, 5.76], [2.8, 2.696, 7.698], [2.207, 1.762, 9.955], [1.007, 4.255, 10.736], [2.852, 10.256, 13.233], [9.347, 2.106, 7.737], [7.524, 4.675, 6.489], [9.988, 4.033, 10.176], [7.769, 8.031, 7.818], [4.931, 5.677, 12.374], [6.704, 9.218, 7.847], [10.477, 6.429, 8.907], [3.764, 8.04, 13.065], [3.265, 4.152, 5.614], [8.193, 6.123, 6.104], [9.105, 8.671, 5.578], [2.153, 3.07, 10.983], [1.654, 8.331, 17.576], [8.087, 1.487, 11.758], [6.609, 1.847, 11.221], [9.963, 10.041, 5.89], [0.976, 9.902, 5.371], [5.645, 8.907, 6.662], [2.952, 1.328, 8.562], [5.873, 10.383, 13.354], [5.163, 2.097, 14.962], [5.162, 6.38, 10.926], [2.813, 9.008, 12.138], [9.529, 1.148, 11.088], [6.223, 1.417, 13.926], [9.925, 4.911, 8.811], [2.338, 2.895, 6.141], [5.881, 2.379, 12.601], [3.802, 6.677, 10.065], [6.171, 5.534, 9.998], [3.351, 7.867, 7.737], [0.69, 3.065, 6.009], [9.98, 10.101, 7.512], [4.397, 5.188, 6.252], [4.875, 10.149, 9.932], [5.759, 9.051, 9.16], [6.035, 7.761, 11.379], [5.934, 4.643, 6.049], [2.359, 10.478, 5.986], [3.961, 5.355, 7.82], [3.424, 9.337, 5.564], [2.252, 0.192, 7.618], [2.692, 1.472, 5.391], [4.458, 0.77, 8.826], [8.807, 7.499, 6.711], [10.143, 7.243, 7.574], [4.354, 6.725, 5.637], [10.13, 7.146, 10.33], [8.481, 4.461, 10.704], [6.546, 2.884, 10.005], [9.003, 0.622, 8.294], [7.481, 0.161, 7.864], [1.273, 8.525, 11.848], [3.922, 4.951, 23.2], [5.072, 3.2, 23.625], [0.507, 9.566, 16.38], [3.247, 1.675, 16.648], [9.886, 4.376, 17.154], [5.741, 10.223, 17.701], [10.322, 3.21, 23.629], [1.583, 10.021, 19.979], [3.066, 1.371, 18.745], [4.042, 3.808, 19.617], [2.63, 3.208, 23.576], [0.057, 5.389, 15.46], [5.393, 4.952, 21.811], [6.574, 3.06, 19.978], [6.331, 9.806, 15.771], [5.392, 8.453, 21.809], [10.319, 10.209, 23.624], [8.046, 1.486, 19.43], [7.877, 10.207, 23.575], [7.919, 8.457, 21.617], [5.393, 1.455, 21.806], [8.901, 3.274, 18.851], [2.628, 10.205, 23.572], [6.049, 5.046, 17.832], [4.472, 8.802, 18.742], [2.672, 1.46, 21.617], [7.608, 0.833, 17.542], [2.67, 8.459, 21.612], [6.269, 0.27, 19.712], [5.069, 10.204, 23.622], [5.067, 6.702, 23.624], [3.003, 5.454, 14.34], [7.571, 4.843, 19.337], [1.258, 10.21, 22.099], [2.532, 8.34, 19.354], [7.921, 4.956, 21.62], [10.318, 6.706, 23.625], [6.406, 7.982, 14.036], [7.876, 6.71, 23.575], [1.826, 2.558, 12.508], [6.511, 3.204, 22.099], [4.676, 2.007, 19.69], [1.261, 3.21, 22.101], [5.21, 1.732, 17.699], [8.794, 5.728, 18.1], [7.922, 1.459, 21.618], [1.558, 6.688, 20.021], [7.879, 3.207, 23.576], [5.401, 6.934, 18.363], [3.92, 8.453, 23.198], [9.17, 8.456, 23.203], [2.38, 4.851, 19.467], [6.507, 6.703, 22.1], [9.174, 4.956, 23.204], [2.626, 6.708, 23.568], [3.925, 1.453, 23.2], [9.923, 2.516, 16.345], [1.046, 1.272, 19.186], [6.509, 10.205, 22.099], [0.142, 8.459, 21.813], [6.772, 8.113, 17.496], [1.259, 3.173, 19.962], [1.237, 4.785, 17.752], [10.321, 6.666, 13.01], [9.174, 1.459, 23.204], [4.599, 9.301, 14.682], [0.144, 1.462, 21.813], [2.671, 4.954, 21.615], [1.256, 6.708, 22.096], [9.053, 9.37, 16.454], [5.518, 5.006, 14.966], [0.142, 4.958, 21.811], [1.409, 0.964, 13.529], [1.294, 0.783, 17.217], [5.578, 3.887, 16.364], [3.603, 3.666, 11.231], [9.715, 0.557, 19.303], [8.651, 7.119, 15.062], [7.655, 8.412, 15.911], [8.288, 1.871, 16.13], [7.739, 1.405, 14.441], [6.966, 8.763, 12.506], [3.455, 6.356, 18.342], [4.222, 7.52, 15.624], [6.457, 6.528, 19.952], [3.723, 3.426, 13.422], [2.435, 1.937, 14.809], [3.765, 3.667, 16.608], [4.511, 6.343, 14.074], [7.457, 3.425, 16.353], [0.444, 0.063, 14.714], [3.953, 10.286, 16.324], [0.777, 7.802, 15.215], [2.196, 6.339, 16.337], [5.965, 0.401, 10.865]]}, "structure_after_r2SCAN": {"cell_angstrom": [10.5, 10.5, 29.0], "elements": "O O O O O Si Si Si Si O Si Si O O O O O O O O Si Si O O Si Si O O O O Si O O Si Si O O Si O O Si Si Si Si O Si O O O O O O Si Si O O O Si O O O O O Si O O O O O Si O O Hf O Hf Hf Hf Hf O O O O O O O O O O O Hf O O O O O O O O O O O O O O Hf Hf Hf O O O O O Hf Hf Hf O O O O O Hf Hf Hf Hf Hf Hf O Hf O Hf Hf O O O O O Hf Hf O O Hf O O O Ti O Ti O O O Ti Ti O Ti O O O Ho O O Ti O O O O Ho O", "tags": "01101001111001001110010101100011110000111111101110000111000000000011100122111121112121122122212112121221121221212121121212212222112211112122211211111111111111111111111", "positions_angstrom": [[1.5, 6.109, 8.706], [9.158, 0.156, 9.831], [0.017, 0.592, 12.142], [9.453, 1.032, 5.379], [8.81, 8.538, 12.137], [4.208, 8.184, 6.384], [9.647, 2.476, 6.174], [10.072, 6.552, 14.547], [10.231, 7.718, 11.789], [3.612, 9.49, 10.762], [7.191, 4.353, 9.66], [3.072, 6.487, 8.572], [7.533, 4.379, 8.075], [9.954, 2.423, 10.234], [8.498, 3.562, 5.76], [2.8, 2.696, 7.698], [2.193, 1.741, 9.946], [1.001, 4.229, 10.736], [2.82, 10.18, 13.173], [9.347, 2.106, 7.737], [7.524, 4.675, 6.489], [9.991, 4.013, 10.153], [7.769, 8.031, 7.818], [4.93, 5.649, 12.329], [6.704, 9.218, 7.847], [10.471, 6.393, 8.881], [3.685, 7.93, 13.011], [3.265, 4.152, 5.614], [8.193, 6.123, 6.104], [9.105, 8.671, 5.578], [2.127, 3.03, 10.997], [1.575, 8.126, 17.476], [8.054, 1.513, 11.74], [6.571, 1.845, 11.209], [9.963, 10.041, 5.89], [0.976, 9.902, 5.371], [5.645, 8.907, 6.662], [2.952, 1.328, 8.562], [5.748, 10.245, 13.27], [5.022, 1.878, 14.914], [5.151, 6.362, 10.898], [2.778, 8.933, 12.08], [9.484, 1.137, 11.079], [6.099, 1.257, 13.868], [9.953, 4.862, 8.768], [2.338, 2.895, 6.141], [5.806, 2.291, 12.597], [3.782, 6.665, 10.063], [6.169, 5.544, 9.963], [3.351, 7.867, 7.737], [0.69, 3.065, 6.009], [9.98, 10.101, 7.512], [4.397, 5.188, 6.252], [4.864, 10.131, 9.918], [5.754, 9.038, 9.15], [6.006, 7.748, 11.33], [5.934, 4.643, 6.049], [2.359, 10.478, 5.986], [3.961, 5.355, 7.82], [3.424, 9.337, 5.564], [2.252, 0.192, 7.618], [2.692, 1.472, 5.391], [4.458, 0.77, 8.826], [8.807, 7.499, 6.711], [10.143, 7.243, 7.574], [4.354, 6.725, 5.637], [10.076, 7.091, 10.292], [8.489, 4.47, 10.673], [6.513, 2.908, 10.018], [9.003, 0.622, 8.294], [7.481, 0.161, 7.864], [1.237, 8.454, 11.796], [3.858, 4.735, 23.081], [5.008, 2.984, 23.506], [0.397, 9.366, 16.313], [3.145, 1.458, 16.586], [9.816, 4.177, 17.03], [5.657, 10.01, 17.626], [10.258, 2.994, 23.51], [1.501, 9.8, 19.868], [2.972, 1.162, 18.665], [3.969, 3.586, 19.525], [2.566, 2.992, 23.457], [-0.019, 5.188, 15.342], [5.328, 4.735, 21.692], [6.499, 2.847, 19.854], [6.223, 9.636, 15.691], [5.327, 8.237, 21.69], [10.254, 9.993, 23.505], [7.978, 1.269, 19.325], [7.812, 9.991, 23.456], [7.854, 8.241, 21.498], [5.329, 1.238, 21.687], [8.824, 3.051, 18.721], [2.563, 9.988, 23.453], [5.96, 4.852, 17.714], [4.397, 8.59, 18.65], [2.607, 1.244, 21.498], [7.509, 0.626, 17.456], [2.605, 8.242, 21.493], [6.196, 0.049, 19.622], [5.005, 9.987, 23.502], [5.002, 6.485, 23.505], [2.886, 5.301, 14.265], [7.492, 4.628, 19.216], [1.193, 9.993, 21.98], [2.451, 8.122, 19.247], [7.856, 4.739, 21.5], [10.254, 6.49, 23.506], [6.418, 7.885, 13.963], [7.811, 6.494, 23.456], [1.755, 2.469, 12.488], [6.446, 2.988, 21.98], [4.588, 1.791, 19.607], [1.196, 2.994, 21.982], [5.109, 1.517, 17.612], [8.699, 5.508, 17.972], [7.858, 1.243, 21.499], [1.48, 6.472, 19.903], [7.815, 2.991, 23.457], [5.325, 6.739, 18.243], [3.855, 8.236, 23.078], [9.106, 8.24, 23.084], [2.312, 4.645, 19.348], [6.442, 6.487, 21.981], [9.109, 4.74, 23.084], [2.561, 6.492, 23.449], [3.861, 1.237, 23.081], [9.82, 2.332, 16.189], [0.955, 1.061, 19.104], [6.444, 9.989, 21.98], [0.077, 8.242, 21.694], [6.696, 7.918, 17.38], [1.18, 2.976, 19.843], [1.151, 4.616, 17.639], [10.266, 6.546, 12.927], [9.109, 1.242, 23.085], [4.509, 9.153, 14.606], [0.079, 1.246, 21.694], [2.606, 4.737, 21.496], [1.191, 6.491, 21.977], [8.936, 9.232, 16.284], [5.369, 4.748, 14.843], [0.077, 4.741, 21.692], [1.346, 0.854, 13.49], [1.182, 0.593, 17.141], [5.46, 3.683, 16.296], [3.579, 3.596, 11.303], [9.632, 0.322, 19.186], [8.561, 6.897, 14.99], [7.554, 8.23, 15.777], [8.186, 1.657, 16.042], [7.621, 1.195, 14.362], [6.959, 8.702, 12.463], [3.377, 6.154, 18.231], [4.183, 7.336, 15.54], [6.37, 6.313, 19.828], [3.624, 3.28, 13.473], [2.314, 1.833, 14.779], [3.66, 3.47, 16.546], [4.413, 6.166, 14.026], [7.319, 3.189, 16.268], [0.459, -0.185, 14.638], [3.823, 10.076, 16.242], [0.675, 7.603, 15.162], [2.087, 6.167, 16.257], [5.96, 0.396, 10.829]]}, "notes_on_the_results": {"known_limit": "Where our DFT code holds a lanthanide's 4f shell in the core, it uses pslibrary's PAW files with an added f projector. That projector was set by agreement with VASP, so a repeat in VASP isn't wholly independent. "}, "run_times": ["melt and quench of 2 cells with the learned potential PET-MAD, 64 runs (167 atoms): 1,998 to 6,622 s each on 4 vCPUs (AMD EPYC, Intel Xeon).", "r²SCAN relaxation in our DFT code, 128 runs (167 atoms): 124 to 1,223 s each on 16 vCPUs (AMD EPYC, Intel Xeon).", "HSE06 single point in our DFT code, 4 runs (167 atoms): 518 to 1,206 s each on 16 vCPUs (AMD EPYC, Intel Xeon)."]}